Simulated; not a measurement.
{"formula": "LiCmTiO4", "space_group": "P4/nmm", "property": "refractive index and optical absorption", "method": {"name": "r²SCAN by independent particles, moved to HSE06's gap, without excitons, local fields, phonons or spin–orbit coupling", "program": "dft", "known_error": "We have no test on magnets, and in our tests on 54 other crystals with direct gaps over 1.2 eV, it missed the refractive index measured below the gap by 3% on average."}, "notes": ["In a magnet one shift for all transitions is crude, and those within an ion's own shell, which colour many such crystals, are missing. If p, d or f levels of Cm form a band edge, spin–orbit coupling mixes them, which can brighten a weak or forbidden transition, though not one that parity forbids, and can shrink the spread between polarisations. r²SCAN misplaces the f levels of Cm, so the transitions from or to them are unreliable.", "Spin–orbit coupling, which is left out, narrows the band gap by an estimated 0.32 eV, and may move the onsets by as much. A solar cell's efficiency could be far from this one.", "The onsets share the error of HSE06's gap. We have no test on such magnets, and in our tests on four magnetic dioxides of actinides HSE06 missed the measured gap by 0.3 eV on average.", "The remaining notes are on the crystal's structure and ground state.", "Nearly all the compounds of Cm from which the hull is built are copies of like elements' compounds, so a missing competing phase is likelier than usual.", "The gap in r²SCAN is typically 20 to 30% too narrow, by our tests.", "With spin–orbit coupling a gap in r²SCAN is usually too narrow, so it needn't be nearer the real one than the gap without.", "r²SCAN can choose the wrong magnetic order, or give one to a crystal that really has none."], "caution": "Some of these results are doubtful; see the notes after them.", "values": {"refractive_index_at_long_wavelengths": 2.1, "electronic_permittivity": 4.41, "refractive_index_at_589_nm": 2.15, "refractive_index_at_589_nm_by_polarisation": {"across c": 2.15, "along c": 2.16}, "birefringence_at_long_wavelengths": 0.024, "birefringence_at_589_nm": 0.017, "abbe_number": 29, "onset_of_direct_absorption_at_1_per_μm_eV": 3.71, "onset_above_band_gap_eV": 0.37, "onset_of_direct_absorption_at_10_per_μm_eV": 4.94, "direct_absorption_at_589_nm_per_μm": 0, "efficiency_of_an_ideal_solar_cell_0.5_μm_thick_by_direct_absorption_percent": 0.9}, "structure": {"origin_choice": 2, "cell": {"a": 3.71, "c": 12.065}, "sites": [["Li", "2a", 0.75, 0.25, 0], ["Cm", "2c", 0.25, 0.25, 0.3844], ["Ti", "2c", 0.25, 0.25, 0.7907], ["O", "2c", 0.25, 0.25, 0.5753], ["O", "2c", 0.25, 0.25, 0.9384], ["O", "4f", 0.75, 0.25, 0.2502]], "relaxed_in": "r²SCAN", "starting_structure": "a guess, made by putting other elements into another crystal's structure, with its cell estimated from like compounds, by learned potentials and a fit to DFT's volumes"}, "ground_state": {"method": "r²SCAN", "program": "dft", "energy_above_hull_meV_per_atom": 21, "magnetic_order": "antiferromagnetic"}, "notes_on_the_results": {"notes": ["Every transition is moved up by 1.44 eV, which makes the least direct gap 3.34 eV, as in HSE06. That is also its band gap.", "The transition across r²SCAN's least direct gap is weak: its Kane energy 2|p|²/m is 0.08 eV, as a mean over polarisations (0.12 across c and 0.00 along c). That is summed over the 2 transitions within about 0.03 eV of the lowest. The first transition at that point whose mean Kane energy is 1 eV or more lies 2.14 eV higher.", "Direct absorption that is under 1 per μm, but can still matter in a thick piece, begins at the least direct gap of 3.34 eV.", "Some polarisation reaches 1 per μm at 3.35 eV, and at 4.40 eV all of them do, a spread of 1.05 eV. By axis, it is first reached at 3.69 eV across c and 4.40 eV along c. In between, the strongest absorption falls back to 1.1 per μm, at 3.69 eV.", "Up to 10 eV, the mean ε₂, smoothed by 0.1 eV, has a peak of 6.6 at 8.2 eV.", "The order of its spins splits polarisations that the given structure makes alike, so the spread of the onsets is unsure, and the birefringence may owe something to that order."]}, "run_times": {"this_property": ["HSE06 single point (28 atoms, 32 k-points, spin-polarised): 10 min on 16 vCPUs (Intel Xeon).", "r²SCAN single point with independent-particle optics, 2 runs (28 atoms, 147 k-points, spin-polarised): 36 s (1 k-point for the optics, 107 empty bands) and 11 min (144 empty bands, k·p interpolation between the k-points) on 16 vCPUs.", "Together these used 5.8 vCPU-hours."]}}